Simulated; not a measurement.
{"formula": "BaAg2In4", "space_group": "Cmmm", "property": "optical response and colour of a metal", "method": {"name": "r²SCAN", "program": "dft", "known_error": "In our tests on 21 metals, its reflectance near 633 nm missed the measured one by 4 percentage points in the median, but by 19 to 28 in copper, TiN and AuAl₂, and in an earlier test by 38 in VN."}, "notes": ["The spectrum is that of independent particles, without local fields or spin–orbit coupling. The free electrons' damping isn't calculated, but taken as 0.1 eV. The transitions between bands are smeared by 0.1 eV, and their lifetimes, which would smooth peaks and dips, are left out.", "A reflectance is a flat surface's at normal incidence, and the colour is that of its mirror reflection in daylight. They and ε are means over polarisations. The film is free-standing and has that mean ε, and the sunlight is AM1.5G. The sphere is far smaller than the wavelength, and a value for a range is a mean over photon energy. The dip is the lowest clear local minimum from 390 to 750 nm, and its place is only rough.", "r²SCAN puts the filled d bands of Ag too high, so any transitions from them begin too low, in a true metal by some tenths of an eV.", "The lowest plasmon is taken as the first energy at which ε₁ rises through zero with an ε₂ under 2, or under 5 if that zero is sharp. The strongest peak of energy loss can lie far higher. Over 8 eV ε₁ often grazes zero, so the plasmon can be many eV wide, and another zero could have counted. Its energy hasn't been tested against measurement."], "values": {"unscreened_plasma_energy_of_free_electrons_eV": 5.63, "least_unscreened_plasma_energy_over_polarisations_eV": 3.64, "polarisation_of_plasmon_and_onset": "along a", "lowest_plasmon_eV": 9.64, "interband_onset_eV": null, "reflectance_percent": {"450 nm": 71, "550 nm": 73, "633 nm": 73, "650 nm": 73}, "permittivity_at_633_nm": {"ε1": -18, "ε2": 22}, "dip_in_reflectance": {"wavelength_nm": 390, "reflectance_percent": 71}, "interband_ε2": {"0.5 eV": 57, "0.75 eV": 49, "1 eV": 47, "1.25 eV": 41, "1.5 eV": 34, "2 eV": 21, "3 eV": 10, "5 eV": 2.1}, "plasmonic_quality_−ε1/ε2_at_633_nm": 0.78, "colour_CIELAB": {"L*": 88, "a*": 0, "b*": 1, "C*": 1}, "sunlight_absorbed_by_an_opaque_piece_percent": 27, "daylight_through_a_10_nm_film_percent": 20, "width_of_hyperbolic_range_eV": 0.0, "absorption_of_a_small_sphere_in_water_um2_per_um3": {"400 to 700 nm": 11, "700 to 1350 nm": 3.0}, "mean_interband_ε2_from_800_to_2500_nm": 45}, "structure": {"cell": {"a": 4.808, "b": 16.506, "c": 4.688}, "sites": [["Ba", "2a", 0, 0, 0], ["Ag", "4j", 0, 0.4167, 0.5], ["In", "4i", 0, 0.3141, 0], ["In", "4j", 0, 0.18, 0.5]], "relaxed_in": "r²SCAN", "starting_structure": "a calculated one from the Alexandria database"}, "ground_state": {"method": "r²SCAN", "program": "dft", "energy_above_hull_meV_per_atom": 92, "magnetic_order": "none"}, "notes_on_the_results": {"notes": ["The free electrons' plasma energy is 5.63 eV (6.8 along a, 3.6 along b and 6.0 along c). The plasmon is given for light polarised along a, where the crystal conducts best. With the transitions between bands, the lowest plasmon lies at 9.64 eV, where that polarisation's ε₁ rises through zero and ε₂, with the free electrons' part, is 0.79.", "For light polarised along a, the ε₂ of the transitions between bands is already over 1 at 0.3 eV, the lowest energy that is looked at, so no onset is given. A clear window, in which it stays under 1 just above the plasmon, is looked for only where the plasmon lies under 5 eV.", "At 633 nm, by axis, ε is −21 + 19i along a, −5.2 + 29i along b and −26 + 20i along c. Depending on the polarisation, it reflects 77% along a, 63% along b and 80% along c, a contrast of 18 points by the unrounded values.", "Between 0.5 and 5 eV, a small sphere of it in water absorbs with its most prominent peak at 4.76 eV, where its cross-section for each volume is 225 μm² per μm³ and ε is −3.3 + 1.8i for the polarisation that absorbs most. The sphere's plasmon needs ε₁ near −3.5 and a small ε₂.", "From 0.57 eV to 1.55 eV, ε₁ is negative for one polarisation and positive for another. But to count as hyperbolic it has to be larger in size than ε₂ in both, and no such range is 0.05 eV wide. Within that stretch it comes nearest at 0.76 eV, where ε is −79 + 62i along a, 13 + 44i along b and −23 + 62i along c."]}, "run_times": {"this_property": ["r²SCAN single point with independent-particle optics (7 atoms, 336 k-points, 168-point k-mesh for the optics, 108 bands, k·p interpolation between the k-points): 1.8 min on 4 vCPUs (Intel Xeon)."]}}